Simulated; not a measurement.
{"formula": "CsC2N2I3", "space_group": "Pmmn", "property": "Bader charges", "method": {"name": "r²SCAN+rVV10, with Bader's analysis of the density", "program": "our DFT code", "known_error": "In our tests on over 100 crystals, our DFT code's and VASP's mean charges of an element differed by 0.01 e in the median, and by about 0.3 e at most, in perchlorates, where our DFT code's match a calculation with all the electrons."}, "notes": ["Sites are numbered by element in the order of the structure's list, and are given only where an element's atoms differ by 0.05 e or more.", "A Bader charge is not an oxidation state: in a salt it's usually smaller, and in an alloy it also counts how the atoms share the space.", "Our own script averages the atoms' charges, and gives any maximum of the density on a bond between two like atoms of a non-metal or metalloid to those atoms.", "The values leave out spin–orbit coupling.", "The remaining notes are on the crystal's structure and ground state.", "The gap in r²SCAN+rVV10 is typically 20 to 30% too narrow, by our tests.", "With spin–orbit coupling a gap in r²SCAN+rVV10 is usually too narrow, so it needn't be nearer the real one than the gap without."], "structure": {"origin_choice": 2, "cell": {"a": 6.672, "b": 16.207, "c": 4.484}, "sites": [["Cs", "2a", 0.25, 0.25, 0.1534], ["C", "4e", 0.25, 0.0389, 0.7205], ["N", "4e", 0.25, 0.1044, 0.6157], ["I", "2b", 0.25, 0.75, 0.2751], ["I", "4e", 0.25, 0.5745, 0.9209]], "relaxed_in": "r²SCAN+rVV10", "starting_structure": "a calculated one from the Materials Project"}, "values": {"mean_charges_e": {"Cs": 0.87, "C": 0.77, "N": -1.33, "I": 0.09}, "charges_of_unlike_sites_e": {"I1": -0.56, "I2": 0.41}, "mean_basin_volumes_Å3": {"Cs": 38.3, "C": 12.6, "N": 23.1, "I": 44.2}}, "ground_state": {"method": "r²SCAN+rVV10", "program": "our DFT code", "energy_above_hull_meV_per_atom": 457, "magnetic_order": "none"}, "run_times": {"this_property": ["Our DFT code, r²SCAN+rVV10 single point with Bader charges (16 atoms, 84 k-points): 11 s on 16 vCPUs (AMD EPYC)."]}}